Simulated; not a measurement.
{"formula": "FeRh12Pt3", "space_group": "P4/mmm", "property": "Bader charges", "method": {"name": "r²SCAN, with Bader's analysis of the density", "program": "our DFT code", "known_error": "In our tests on over 100 crystals, our DFT code's and VASP's mean charges of an element differed by 0.01 e in the median, and by about 0.3 e at most, in perchlorates, where our DFT code's match a calculation with all the electrons."}, "notes": ["Sites are numbered by element in the order of the structure's list, and are given only where an element's atoms differ by 0.05 e or more.", "A Bader charge is not an oxidation state: in a salt it's usually smaller, and in an alloy it also counts how the atoms share the space.", "Our own script averages the atoms' charges, and gives any maximum of the density on a bond between two like atoms of a non-metal or metalloid to those atoms.", "Electrons between the atoms, as in an electride, count as an atom's unless the density has a maximum there.", "The values leave out spin–orbit coupling.", "The remaining notes are on the crystal's structure and ground state.", "r²SCAN puts the magnetic metals Cr, Fe and Co too low in energy beside many of their compounds, so one that has been made can seem unstable, most of all where that element is among its competing phases.", "r²SCAN can give a metal moments that are too large, or that the real one lacks, and can choose the wrong order."], "caution": "The crystal's structure or ground state is in some doubt; see the notes after the results.", "values": {"mean_charges_e": {"Fe": 0.78, "Rh": 0.01, "Pt": -0.3}, "charges_of_unlike_sites_e": {"Rh1": -0.2, "Rh2": 0.11, "Rh3": 0.08, "Rh4": -0.09, "Rh5": 0.11}, "mean_basin_volumes_Å3": {"Fe": 9.9, "Rh": 13.9, "Pt": 15.7}}, "structure": {"cell": {"a": 3.824, "c": 15.271}, "sites": [["Fe", "1a", 0, 0, 0], ["Rh", "1c", 0.5, 0.5, 0], ["Rh", "1d", 0.5, 0.5, 0.5], ["Rh", "2h", 0.5, 0.5, 0.2476], ["Rh", "4i", 0, 0.5, 0.1213], ["Rh", "4i", 0, 0.5, 0.3739], ["Pt", "1b", 0, 0, 0.5], ["Pt", "2g", 0, 0, 0.2494]], "relaxed_in": "r²SCAN", "starting_structure": "a calculated one from the Alexandria database"}, "ground_state": {"method": "r²SCAN", "program": "our DFT code", "energy_above_hull_meV_per_atom": 35, "magnetic_order": "ferromagnetic", "kind_of_order_is_decided_in_this_method": false}, "notes_on_the_results": {"notes": ["The remaining notes are on the crystal's structure and ground state.", "The magnetic order is undecided, since the lowest states are too close to rank with confidence."]}, "run_times": {"this_property": ["Our DFT code, r²SCAN single point with Bader charges (16 atoms, 1,152 k-points, spin-polarised): 4.7 min on 16 vCPUs (Intel Xeon)."]}}